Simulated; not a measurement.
{"formula": "FeSiF6", "space_group": "P-1", "property": "magnetic ground state among collinear orders", "method": {"name": "r²SCAN+U (U = 2.5 eV on Fe)", "program": "dft", "known_error": "On oxides and halides with a U in our tests, it told rightly whether a magnet has a net moment or is an antiferromagnet in 158 of 184, missed measured ordered moments by 0.3 μB on average, and gave an order to 10 of 11 that really have none. Its competing phases and elements may have used one too. Put on one zero, their energies agreed within 0.13 meV per atom in nine of ten, but about one magnetic run in fifty ended in another state."}, "notes": ["The moments are spins alone, and a site's is that within a sphere whose radius is about 0.4 of its atom's shortest bond.", "In our tests on five chlorides and bromides, the gap in r²SCAN with a U was up to 1.5 eV too narrow. We have tested no fluoride, whose gap may be several eV too narrow."], "caution": "Some of these results are doubtful; see the notes after them.", "values": {"magnetic_order": "antiferromagnetic", "kind_of_order_is_decided_in_this_method": false, "net_moment_μB_per_formula_unit": 0.0, "site_moments_μB": {"Fe": [3.51, -3.51]}, "list_of_orders": [{"order": "the ground state's order (spins opposed in none of the Fe–Fe pairs at 4.85 Å, none at 4.92 Å and all at 5.20 Å)", "energy_meV_per_magnetic_atom": -0.5}, {"order": "spins opposed in all of the Fe–Fe pairs at 4.85 Å, none at 4.92 Å and all at 5.20 Å", "energy_meV_per_magnetic_atom": -0.5}, {"order": "spins opposed in all of the Fe–Fe pairs at 4.85 Å, all at 4.92 Å and none at 5.20 Å", "energy_meV_per_magnetic_atom": -0.4}, {"order": "spins opposed in none of the Fe–Fe pairs at 4.85 Å, all at 4.92 Å and none at 5.20 Å", "energy_meV_per_magnetic_atom": -0.2}, {"order": "parallel spins", "energy_meV_per_magnetic_atom": 0}]}, "structure": {"cell": {"a": 4.847, "b": 4.92, "c": 5.199, "alpha": 62.79, "beta": 62.45, "gamma": 60.87}, "sites": [["Fe", "1a", 0, 0, 0], ["Si", "1h", 0.5, 0.5, 0.5], ["F", "2i", 0.1581, 0.3967, 0.7273], ["F", "2i", 0.275, 0.8338, 0.2796], ["F", "2i", 0.4031, 0.7213, 0.7189]], "relaxed_in": "r²SCAN+U (U = 2.5 eV on Fe)", "starting_structure": "a calculated one from the Alexandria database"}, "ground_state": {"method": "r²SCAN+U", "program": "dft", "energy_above_hull_meV_per_atom": 0}, "notes_on_the_results": {"notes": ["By their coarse meshes of k-points, the list's energies can be several meV off.", "The lowest orders that were compared lie within 1 meV per magnetic atom of each other, so in this method the crystal would order only below about 10 K, if at all, unless other pairs of spins couple more strongly.", "The magnetic order is undecided, since the lowest states are too close to rank with confidence. One of them has a net moment of 4.0 μB per formula unit, and the values are for another. Spins are parallel out to 4.95 Å, and opposed in all of the Fe–Fe pairs at 5.20 Å and in all at 5.22 Å. The spins form alternating (001) layers, 4.4 Å apart.", "This is the lowest state found from nine collinear starts. The list's distances and energies, per Fe, are from rougher runs with fewer k-points, on the structure relaxed from parallel spins. With the full k-points, and relaxed only where that promised a gain, this state lies 0.5 meV per Fe below parallel spins. Relaxing this order promised next to no gain, so its structure is the one to which the parallel start relaxed. In the rougher runs, an opposed order at −0.2 meV per Fe has a gap in r²SCAN+U that is 0.07 eV wider than parallel spins'. The list leaves out further states, from −0.2 up.", "The electrons with a U may settle in several states, and this is the lowest that a search found in this cell."]}}